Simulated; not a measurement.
{"material": "amorphous SiO₂/largely crystalline HfO₂ with an oxide layer of 75% Ga and 25% Nd", "family": "dipole layers between amorphous silica and largely crystalline hafnia", "design": {"dopant": "Ga", "codopant": "Nd", "share": 25}, "added_cations_1e14_per_cm2": {"Ga": 5.44, "Nd": 1.81}, "method": "Learned potentials made this structure. NEP89 quenched the two films, and PET-MAD relaxed them, and then, with every mass set to 25 u, melted the middle of the stack at 5000 K, held it at 3200 K for 4.5 ps, cooled it to 1400 K in 9 ps and then to 100 K, and relaxed it. r²SCAN in our DFT code at 500 eV (PAW, Γ point, dipole correction) then relaxed it for up to 12 steps, towards 0.12 eV/Å. Atoms tagged 0 stayed where the potentials put them, and those tagged 2 moved as one body. The undoped stacks' and crystalline oxides' values were calculated beforehand in our DFT code, with the same PAW files. A threshold shift is the vacuum step of a blank, which is the same stack with a layer of HfO₂, less this stack's. The learned potential is poor for open 4f shells, so it melted La in place of Nd, and only the DFT relaxation tells the two apart. There Nd is trivalent, with its 4f electrons held in the core, so their levels are left out of the gap.", "check_against_measurements": "This method missed its check: for six elements, differences between mean shifts were 0.32 V off, where 0.25 was allowed and predicting no change gives 0.44. That supports a large change's direction, and not its size. The other quantities are unchecked. No measured shift was compared for Ga. No measured shift was compared for Nd.", "limits": "There is no silicon channel, gate metal or fixed charge, and the layer was put at the interface by hand. The potentials have no explicit long-range electrostatics. PET-MAD's energies favour large dipoles more than r²SCAN's do, so it probably exaggerates differences between layers. The slab's free faces can set its gap. The melt's height is fixed by an assumed volume for each oxide, which the added thickness mostly repeats.", "note": "This is one small glass. Its step scatters from glass to glass by 0.6 to 1.2 V, depending on the layer, so only the mean of many is a prediction. A state's shares are as our DFT code divides it among the atoms, and another division would give other shares.", "caution": "Some of these results are doubtful; see the notes after them.", "zero_of_the_shifts": "The blank only adds HfO₂ to HfO₂, which should shift nothing, yet its vacuum step lies 0.26 ± 0.05 V from that of the stack with no layer, for an unknown cause. So the zero of these shifts is unsure by about that much, and those from the blank were mostly more negative than the measured ones. This layer's mean shift is negative from the blank and positive from the stack with no layer, so the calculation doesn't show which way it moves a threshold.", "threshold_shift_of_all_cells_V": {"mean": -0.177, "standard_error": 0.075, "cells": 128, "mean_from_the_stack_with_no_layer": 0.088}, "r2SCAN": {"vacuum_step_hafnia_less_silica_eV": -0.6, "slab_gap_eV": 3.668, "highest_filled_state_shares": {"Si": 0.0, "O": 0.95, "Hf": 0.02, "Nd": 0.01, "Ga": 0.03}, "lowest_empty_state_shares": {"Si": 0.07, "O": 0.58, "Hf": 0.03, "Nd": 0.01, "Ga": 0.31}, "threshold_shift_V": -1.482, "largest_force_left_eV_per_angstrom": 0.079, "dopants": {"Ga": {"effective_coordination_number": 3.91, "oxygen_bond_angstrom": 1.869, "share_of_its_oxygens_on_Si": 0.26, "share_of_its_oxygens_on_Hf": 0.74}, "Nd": {"effective_coordination_number": 4.41, "oxygen_bond_angstrom": 2.351, "share_of_its_oxygens_on_Si": 0.8, "share_of_its_oxygens_on_Hf": 0.3}}, "Si_O_Si_bridges": 42, "oxygens_on_one_Si": 12, "O_O_bonds": 0}, "structure_from_the_learned_potentials": {"cell_angstrom": [10.5, 10.5, 29.0], "elements": "Si Si Si O O Si O Si O O O O O Si O Si O Si O O O Si O O Si O O O O O Si Si Si O Si Si O Si O O O O Si O Si O O O O O Si Si O O O Si Si O O O Si O O Si O O O O O O O O Hf O O O Hf O O O O O O O O O O O Hf Hf O O O O Hf O Hf Hf Hf Hf Hf O O O O Hf O Hf O Hf Hf O O O O Hf O O Hf O Hf Hf Hf O O Hf Hf O Hf Hf O O O O Hf O O O O O O O O O Nd Ga O O O Ga Ga O O Nd O O O Ga O O O Ga Ga O", "tags": "10000010011110101010001000001111110011000001101000111111111011110110100012221221221222211111122111212121121212221121112221122111221221211122122111111111111111111111", "positions_angstrom": [[3.301, 4.621, 11.355], [4.351, 6.326, 8.929], [2.448, 8.462, 8.081], [2.838, 4.144, 6.241], [7.627, 9.33, 5.383], [5.653, 1.527, 7.83], [5.308, 0.538, 9.053], [7.677, 0.293, 6.077], [6.146, 0.677, 6.511], [3.819, 1.19, 13.422], [10.318, 5.859, 15.132], [3.952, 5.976, 10.533], [2.512, 5.323, 12.567], [7.079, 5.138, 6.183], [8.359, 10.398, 11.89], [1.261, 4.443, 6.49], [10.239, 3.866, 10.513], [0.442, 7.311, 6.431], [1.984, 10.058, 14.497], [1.574, 8.473, 6.697], [0.241, 3.421, 5.689], [9.214, 2.897, 6.006], [7.357, 9.781, 14.107], [8.537, 1.519, 5.346], [8.112, 7.9, 6.013], [5.745, 7.101, 8.771], [7.882, 7.853, 7.634], [10.353, 6.924, 7.882], [10.3, 3.499, 13.28], [0.092, 1.24, 12.086], [0.284, 7.287, 9.419], [9.124, 1.215, 11.355], [8.543, 6.818, 11.323], [1.059, 6.038, 10.085], [7.291, 6.694, 8.623], [4.309, 4.074, 6.919], [4.368, 7.311, 13.707], [8.271, 9.112, 12.895], [3.362, 9.729, 8.429], [4.557, 2.524, 7.231], [8.149, 4.062, 5.621], [8.451, 0.153, 7.495], [8.473, 1.536, 8.363], [9.726, 7.687, 10.577], [4.1, 10.267, 9.806], [7.405, 5.312, 7.775], [1.4, 8.45, 9.351], [3.285, 7.091, 7.995], [7.002, 2.208, 8.433], [9.685, 7.836, 5.579], [3.692, 7.148, 15.165], [9.45, 3.933, 11.939], [7.786, 6.223, 10.051], [2.353, 3.831, 10.289], [8.418, 2.654, 11.815], [0.127, 1.874, 13.607], [4.319, 1.76, 11.963], [9.172, 1.165, 9.764], [6.938, 1.536, 15.233], [4.376, 4.826, 8.354], [2.739, 0.967, 14.633], [4.256, 3.393, 11.862], [5.887, 1.322, 12.057], [1.005, 4.462, 9.703], [0.984, 4.418, 8.11], [3.522, 1.009, 10.762], [4.206, 9.002, 10.779], [9.368, 2.627, 7.603], [3.466, 1.234, 16.02], [7.318, 6.586, 5.448], [1.026, 5.926, 5.853], [5.529, 4.662, 5.993], [1.274, 10.026, 19.443], [3.88, 6.538, 21.831], [6.367, 1.292, 23.59], [3.88, 10.038, 21.833], [1.662, 3.168, 19.445], [6.409, 6.538, 21.633], [1.162, 6.534, 21.654], [9.68, 1.02, 14.547], [6.366, 4.789, 23.588], [3.568, 1.284, 23.651], [5.191, 1.299, 19.997], [8.807, 8.286, 23.654], [1.122, 4.785, 23.61], [6.367, 8.294, 23.583], [9.136, 3.031, 21.839], [7.633, 7.148, 15.379], [6.526, 9.985, 19.418], [3.858, 8.312, 18.179], [5.236, 8.288, 19.982], [0.029, 6.62, 18.014], [7.78, 8.339, 19.755], [6.409, 10.045, 21.629], [2.419, 6.535, 23.234], [10.068, 10.183, 18.328], [1.45, 6.545, 19.539], [9.614, 4.738, 18.038], [10.254, 1.283, 22.134], [8.489, 0.04, 15.945], [7.66, 10.036, 23.218], [5.614, 4.741, 19.74], [1.164, 10.036, 21.653], [2.682, 4.89, 19.753], [8.442, 4.295, 16.361], [2.418, 3.034, 23.233], [0.638, 3.495, 17.75], [10.251, 4.783, 22.136], [7.666, 9.57, 17.529], [7.66, 6.536, 23.221], [2.418, 10.035, 23.234], [9.136, 10.034, 21.837], [9.984, 8.802, 16.116], [2.514, 8.37, 19.782], [6.411, 3.034, 21.631], [4.142, 5.082, 17.788], [2.506, 1.165, 19.202], [0.134, 1.505, 19.991], [7.659, 3.032, 23.22], [3.567, 8.285, 23.65], [4.998, 4.788, 22.114], [6.583, 2.839, 19.591], [6.536, 6.682, 19.554], [1.164, 3.029, 21.652], [3.882, 3.036, 21.835], [9.234, 8.271, 18.313], [4.09, 1.351, 17.91], [5.922, 4.508, 16.69], [4.997, 8.289, 22.112], [4.999, 1.288, 22.114], [7.745, 1.054, 19.755], [1.123, 8.287, 23.611], [8.806, 4.782, 23.652], [8.376, 3.454, 19.008], [10.252, 8.286, 22.136], [2.748, 6.564, 17.92], [10.479, 8.26, 19.979], [1.594, 2.135, 14.295], [1.123, 1.287, 23.611], [8.809, 1.282, 23.652], [5.972, 2.196, 17.764], [9.137, 6.535, 21.842], [3.566, 4.787, 23.649], [0.074, 4.814, 19.971], [2.906, 7.801, 12.227], [6.49, 0.881, 13.649], [2.043, 7.409, 14.876], [9.623, 8.463, 13.466], [4.121, 8.299, 16.166], [9.255, 1.427, 18.781], [1.43, 8.928, 15.861], [5.332, 6.787, 17.985], [7.583, 7.86, 12.094], [1.571, 4.799, 14.832], [4.977, 10.03, 18.084], [7.999, 6.302, 18.168], [3.703, 5.591, 15.742], [7.173, 2.932, 16.514], [8.965, 5.475, 12.164], [3.364, 3.253, 17.988], [2.062, 9.401, 17.531], [7.212, 5.779, 16.419], [9.381, 7.353, 14.955], [8.669, 1.66, 17.048]]}, "structure_after_r2SCAN": {"cell_angstrom": [10.5, 10.5, 29.0], "elements": "Si Si Si O O Si O Si O O O O O Si O Si O Si O O O Si O O Si O O O O O Si Si Si O Si Si O Si O O O O Si O Si O O O O O Si Si O O O Si Si O O O Si O O Si O O O O O O O O Hf O O O Hf O O O O O O O O O O O Hf Hf O O O O Hf O Hf Hf Hf Hf Hf O O O O Hf O Hf O Hf Hf O O O O Hf O O Hf O Hf Hf Hf O O Hf Hf O Hf Hf O O O O Hf O O O O O O O O O Nd Ga O O O Ga Ga O O Nd O O O Ga O O O Ga Ga O", "tags": "10000010011110101010001000001111110011000001101000111111111011110110100012221221221222211111122111212121121212221121112221122111221221211122122111111111111111111111", "positions_angstrom": [[3.382, 4.642, 11.343], [4.351, 6.326, 8.929], [2.448, 8.462, 8.081], [2.838, 4.144, 6.241], [7.627, 9.33, 5.383], [5.653, 1.527, 7.83], [5.346, 0.487, 9.009], [7.677, 0.293, 6.077], [6.146, 0.677, 6.511], [4.429, 1.376, 13.338], [10.737, 6.12, 15.462], [3.958, 6.006, 10.512], [2.677, 5.327, 12.609], [7.079, 5.138, 6.183], [8.772, 10.421, 11.782], [1.261, 4.443, 6.49], [10.215, 4.009, 10.456], [0.442, 7.311, 6.431], [2.379, 10.427, 14.253], [1.574, 8.473, 6.697], [0.241, 3.421, 5.689], [9.214, 2.897, 6.006], [7.702, 10.1, 13.98], [8.537, 1.519, 5.346], [8.112, 7.9, 6.013], [5.745, 7.101, 8.771], [7.882, 7.853, 7.634], [10.353, 6.924, 7.882], [10.611, 3.721, 13.174], [0.428, 1.475, 11.857], [0.308, 7.3, 9.408], [9.386, 1.317, 11.311], [8.551, 6.878, 11.336], [1.162, 6.092, 10.059], [7.291, 6.694, 8.623], [4.309, 4.074, 6.919], [4.554, 7.458, 13.435], [8.556, 9.217, 12.857], [3.362, 9.729, 8.429], [4.557, 2.524, 7.231], [8.149, 4.062, 5.621], [8.451, 0.153, 7.495], [8.473, 1.536, 8.363], [9.745, 7.672, 10.541], [4.127, 10.265, 9.789], [7.405, 5.312, 7.775], [1.391, 8.488, 9.336], [3.285, 7.091, 7.995], [7.002, 2.208, 8.433], [9.685, 7.836, 5.579], [3.903, 7.471, 14.902], [9.563, 4.048, 11.95], [7.752, 6.283, 10.083], [2.354, 3.853, 10.346], [8.638, 2.683, 11.923], [0.592, 2.123, 13.356], [4.652, 1.86, 11.756], [9.253, 1.282, 9.729], [7.331, 1.957, 14.879], [4.376, 4.826, 8.354], [3.192, 1.284, 14.425], [4.476, 3.481, 11.668], [6.216, 1.424, 11.721], [1.044, 4.509, 9.7], [0.984, 4.418, 8.11], [3.666, 1.064, 10.742], [4.19, 9.006, 10.743], [9.368, 2.627, 7.603], [3.792, 1.715, 15.817], [7.318, 6.586, 5.448], [1.026, 5.926, 5.853], [5.529, 4.662, 5.993], [1.728, 10.61, 19.105], [4.371, 7.143, 21.482], [6.859, 1.897, 23.241], [4.372, 10.642, 21.484], [2.065, 3.768, 19.082], [6.901, 7.143, 21.284], [1.654, 7.139, 21.306], [10.259, 1.256, 14.377], [6.858, 5.394, 23.239], [4.059, 1.889, 23.302], [5.67, 1.898, 19.647], [9.298, 8.891, 23.305], [1.613, 5.39, 23.262], [6.858, 8.9, 23.234], [9.628, 3.636, 21.49], [8.057, 7.561, 15.075], [6.974, 10.572, 19.079], [4.301, 8.881, 17.828], [5.7, 8.872, 19.621], [0.474, 7.254, 17.781], [8.238, 8.912, 19.476], [6.9, 10.65, 21.28], [2.91, 7.14, 22.885], [10.5, 10.773, 17.983], [1.908, 7.139, 19.232], [10.072, 5.378, 17.5], [10.746, 1.888, 21.785], [8.867, 0.51, 15.666], [8.151, 10.641, 22.869], [6.07, 5.328, 19.396], [1.655, 10.641, 21.304], [3.172, 5.436, 19.437], [8.693, 4.8, 15.993], [2.91, 3.639, 22.885], [1.127, 4.11, 17.25], [10.743, 5.388, 21.787], [8.063, 10.104, 17.274], [8.151, 7.141, 22.872], [2.91, 10.64, 22.886], [9.628, 10.639, 21.488], [10.348, 9.205, 15.88], [2.998, 8.984, 19.462], [6.903, 3.639, 21.282], [4.555, 5.612, 17.627], [2.962, 1.745, 18.942], [0.579, 2.138, 19.609], [8.151, 3.637, 22.871], [4.058, 8.89, 23.301], [5.49, 5.393, 21.766], [7.115, 3.434, 19.244], [6.999, 7.284, 19.206], [1.655, 3.634, 21.303], [4.374, 3.642, 21.486], [9.689, 8.862, 18.052], [4.536, 1.928, 17.675], [6.194, 5.015, 16.392], [5.488, 8.894, 21.763], [5.491, 1.892, 21.765], [8.213, 1.642, 19.417], [1.614, 8.892, 23.262], [9.297, 5.387, 23.303], [8.887, 4.022, 18.582], [10.744, 8.89, 21.787], [3.211, 7.136, 17.679], [10.965, 8.891, 19.673], [2.116, 2.46, 13.889], [1.615, 1.892, 23.262], [9.301, 1.887, 23.304], [6.418, 2.741, 17.456], [9.628, 7.14, 21.493], [4.057, 5.392, 23.3], [0.574, 5.359, 19.549], [2.903, 7.772, 12.121], [6.703, 1.124, 13.426], [2.262, 7.782, 14.593], [9.961, 8.555, 13.294], [4.403, 8.689, 15.795], [9.694, 2.042, 18.402], [1.771, 9.34, 15.61], [5.797, 7.35, 17.617], [7.727, 8.004, 12.131], [1.948, 4.852, 14.933], [5.401, 10.596, 17.726], [8.444, 6.853, 17.824], [3.869, 5.956, 15.567], [7.528, 3.405, 16.129], [8.972, 5.544, 12.195], [3.733, 3.796, 17.63], [2.456, 9.916, 17.219], [7.46, 6.289, 16.15], [9.858, 7.602, 14.893], [9.056, 2.186, 16.672]]}, "notes_on_the_results": {"known_limit": "Where our DFT code holds a lanthanide's 4f shell in the core, it uses pslibrary's PAW files with an added f projector. That projector was set by agreement with VASP, so a repeat in VASP isn't wholly independent. "}, "run_times": ["melt and quench of 2 cells with the learned potential PET-MAD, 64 runs (164 atoms): 2,640 to 5,559 s each on 4 vCPUs (AMD EPYC, Intel Xeon).", "r²SCAN relaxation in our DFT code, 128 runs (164 atoms): 117 to 1,167 s each on 16 vCPUs (AMD EPYC, Intel Xeon).", "HSE06 single point in our DFT code, 4 runs (164 atoms): 481 to 775 s each on 16 vCPUs (AMD EPYC, Intel Xeon)."]}